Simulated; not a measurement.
{"formula": "GeS", "space_group": "Pnma", "property": "barrier to an ion's migration", "of": {"ion": "Ge", "charge": 2, "mechanism": "vacancy", "path": "the easiest"}, "method": {"name": "HSE06 in a supercell, on paths from nudged elastic bands in the learned potential PET-MAD", "program": "The DFT code, with UPET 0.3.1 and ASE 3.30 for the paths", "known_error": "In our tests on 21 barriers of charged defects in insulators, nearly all of them vacancies, HSE06 missed the measured one by 0.16 eV on average and was too low in 17, where r²SCAN missed by 0.13 eV."}, "notes": ["The barrier is the least energy, above the lowest form of one isolated vacancy, at which the hops that were found join into an endless path. The energy to make the vacancy, its binding to other defects, and zero-point motion are left out.", "The potential's own values and the size corrections come from structures that the learned potential PET-MAD relaxed and DFT didn't. The potential was trained on r²SCAN, and has no notion of charge.", "Each energy has its own size correction, for the strain between the defect and its periodic copies, which the potential finds in a cell of 320 atoms. By a sum over point charges, the charge's interaction with its copies makes the barrier too high by about 0.5 eV divided by the static permittivity, which wasn't calculated.", "HSE06 samples the supercell's whole zone with one special k-point.", "Fixed settings of the search for hops, unless a run says otherwise: BFGS relaxes the defect's forms to 0.015 eV/Å or for 150 steps, whichever comes first. A band starts with 5 to 9 images between its ends, and has springs of 1 eV/Å² and the improved tangent. FIRE moves it to 0.3 eV/Å or for 25 steps, and then, with its top image climbing and looser limits for the others, to 0.04 eV/Å or for 80 steps. A band that passes a resting place is split there. A top image that hasn't settled is then moved on its own, by BFGS. A hop is given up if its ends relax to other places, if over 0.12 eV/Å is left on its top image, or if an atom jumps over 2.2 Å between images. In a larger cell BFGS relaxes each form and saddle to 0.01 eV/Å or for 110 steps, with a saddle kept from moving along its band. Any band still running 120 minutes into the search is stopped, and so is any relaxation at 180 minutes.", "Fixed settings of DFT's correction of a hop: it takes up to 10 quasi-Newton steps, which start from the potential's force constants and move no atom over 0.2 Å. They end once the next is predicted to change the energy by under 0.02 eV, or 0.06 after the last that is allowed, and that change is added. A saddle whose first forces reach 0.15 eV/Å (rms) is also tested by a step off it, if any step is left. HSE06 takes its own such steps after the semilocal functional's, from that one's geometry and force constants wherever it has settled the cell.", "The remaining notes are on the crystal's structure and ground state.", "The gap in r²SCAN+rVV10 is typically 20 to 30% too narrow, by our tests."], "caution": "Some of these results are doubtful; see the notes after them.", "values": {"barrier_eV": 0.87, "path_crosses_the_crystal": "along b", "hops_calculated_in_DFT": [{"between": "two Ge sites", "length_Å": 3.6, "direction": "along b", "saddle_above_the_lowest_form_eV": 0.87}, {"between": "two Ge sites", "length_Å": 3.9, "direction": "along ⟨122⟩", "saddle_above_the_lowest_form_eV": 0.87}], "neighbours_of_the_moving_ion": {"at_the_limiting_saddle": "2 S at 2.28 to 2.50 Å, 2 more S at 2.74 to 2.93 Å and 3 Ge at 3.17 to 3.50 Å", "nearest_other_atom_there": "S at 3.57 Å", "nearest_S_there_had_they_not_moved": "1.86 to 2.50 Å", "nearest_S_when_it_is_on_its_lattice_site": "3 at 2.43 Å"}, "size_correction_in_the_barrier_eV": -0.03, "by_the_learned_potential_alone": {"barrier_eV": 0.86, "energies_along_the_limiting_hop_without_size_correction_eV": [0.0, 0.13, 0.56, 0.88, 0.84, 0.89, 0.59, 0.13, 0.0], "limiting_hop_bows_by_Å": 0.5}}, "structure": {"cell": {"a": 10.573, "b": 3.605, "c": 4.424}, "sites": [["Ge", "4c", 0.1244, 0.25, 0.1302], ["S", "4c", 0.3476, 0.25, 0.9902]], "relaxed_in": "r²SCAN+rVV10", "starting_structure": "a measured one from the Crystallography Open Database"}, "ground_state": {"method": "r²SCAN+rVV10", "program": "dft", "energy_above_hull_meV_per_atom": 20, "magnetic_order": "none"}, "notes_on_the_results": {"notes": ["The supercell has 64 atoms and repeats every 11.4 Å, with the crystal's lattice held. The vacancy is made by removing Ge²⁺, against a uniform background charge, so no polaron goes with it. Ge has covalent bonds here, so a real vacancy may take a lower charge. The lattice is r²SCAN+rVV10's, and HSE06's own could give another barrier. Nothing is added to HSE06 for the dispersion forces that the ground state's method has. The potential has no notion of charge, so its own energies may be those of another charge.", "In the potential, and before any correction for the cell's size, the limiting hop has a resting place on the way, 0.05 eV below the saddle.", "For comparison, r²SCAN+rVV10 by the DFT code puts the limiting saddle 0.91 eV above the same form of the vacancy, with the same correction for the cell's size, where HSE06 has 0.87.", "On the vacancy and the saddle as r²SCAN+rVV10 had relaxed them, HSE06 found forces of 0.04 and 0.05 eV/Å (rms), so small that the gain from relaxing was only estimated.", "HSE06's barrier was sought only for the easiest path. In the semilocal functional, the easiest path takes 0.91 eV, and joining hops into one network in all three directions takes 1.32 eV, by a calculation that rests partly on structures which only the potential relaxed.", "To the potential this lattice is squeezed, with a mean pressure of 0.7 GPa, which can shift its own values.", "In the supercell the potential has 0.89 eV for the saddle that limits its own easiest path, and on the same structures, with no atom moved, a second potential, PET-OMat, has 0.80 eV.", "The search follows a limited number of forms and hops, and can miss a lower path. Of 6 candidate hops, 4 were followed to a saddle."]}, "run_times": {"this_property": ["HSE06 single point, 5 runs: from 10 s (8 atoms, 36 k-points) to 61 s (63 atoms, 1 k-point, charged cell) on 16 vCPUs (AMD EPYC), summing to 3.7 min.", "r²SCAN+rVV10 single point, 13 runs: from 6 s (8 atoms, 36 k-points) to 24 s (63 atoms, 1 k-point, charged cell) on 4 vCPUs (AMD EPYC), summing to 3.8 min.", "The learned potential PET-MAD, relaxations and nudged elastic bands for a vacancy's hops (63 atoms, at least 4 paths, minima and saddles relaxed again with 319 atoms): 8.0 min on 16 vCPUs (Intel Xeon).", "The learned potential PET-MAD, finite-difference Hessian to precondition DFT's steps, 3 runs (63 atoms): 32 to 56 s each on 4 vCPUs, summing to 2.4 min.", "Together these used 3.5 vCPU-hours."]}}